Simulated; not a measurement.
{"material": "amorphous SiO₂/largely crystalline HfO₂ with an oxide layer of 50% Sn and 50% Ti, at 10.9×10¹⁴ cations/cm²", "family": "thinner and thicker dipole layers between amorphous silica and largely crystalline hafnia", "design": {"dopant": "Ti", "codopant": "Sn", "share": 50, "cations": 12}, "added_cations_1e14_per_cm2": {"Sn": 5.44, "Ti": 5.44}, "method": "Learned potentials made this structure. NEP89 quenched the two films, and PET-MAD relaxed them, and then, with every mass set to 25 u, melted the middle of the stack at 5000 K, held it at 3200 K for 4.5 ps, cooled it to 1400 K in 9 ps and then to 100 K, and relaxed it. r²SCAN at 500 eV (PAW, Γ point, dipole correction) then relaxed it for up to 12 steps, towards 0.12 eV/Å. Atoms tagged 0 stayed where the potentials put them, and those tagged 2 moved as one body. The undoped stacks' and crystalline oxides' values were calculated beforehand in the DFT code, with the same PAW files. A threshold shift is the vacuum step of a blank, which is the same stack with a layer of HfO₂, less this stack's. The blank's layer has as many cations as this one. What HSE06 adds to the blank is taken from a blank with eight. No cell was tested for whether bonds still join the silica to the hafnia.", "check_against_measurements": "At this dose the method failed its check. With La, Al and Y, mean shifts from the blank were 0.37 V off, where predicting no shift gives 0.29, though the three came out in the measured order. From the stack with no layer, which wasn't the check's zero, they were 0.20 V off. The measured values were interpolated or scaled from other doses, and the other elements and quantities are unchecked at this one. No measured shift was compared for Sn. Measured with Ti alone, in other stacks: about +0.25 V for 1 nm of its oxide (Maeng et al., Applied Physics Letters 96, 082905, 2010).", "limits": "There is no silicon channel, gate metal or fixed charge, and the layer was put at the interface by hand. The potentials have no explicit long-range electrostatics. PET-MAD's energies favour large dipoles more than r²SCAN's do, so it probably exaggerates differences between layers. The slab's free faces can set its gap. The melt's height is fixed by an assumed volume for each oxide, which the added thickness mostly repeats.", "note": "This is one small glass. Its step scatters from glass to glass by 0.6 to 1.2 V, depending on the layer, so only the mean of many is a prediction. A state's shares are as the DFT code divides it among the atoms, and another division would give other shares.", "zero_of_the_shifts": "The blank only adds HfO₂ to HfO₂, which should shift nothing, yet its vacuum step lies 0.41 ± 0.05 V from that of the stack with no layer, for an unknown cause. So the zero of these shifts is unsure by about that much, and those from the blank were mostly more negative than the measured ones. This layer's mean shift is negative from the blank and positive from the stack with no layer, so the calculation doesn't show which way it moves a threshold.", "threshold_shift_of_all_cells_V": {"mean": -0.137, "standard_error": 0.065, "cells": 120, "mean_from_the_stack_with_no_layer": 0.294}, "r2SCAN": {"vacuum_step_hafnia_less_silica_eV": -1.629, "slab_gap_eV": 3.157, "highest_filled_state_shares": {"O": 0.95, "Si": 0.0, "Hf": 0.04, "Ti": 0.0, "Sn": 0.0}, "lowest_empty_state_shares": {"O": 0.32, "Si": 0.01, "Hf": 0.01, "Ti": 0.5, "Sn": 0.16}, "threshold_shift_V": 0.484, "largest_force_left_eV_per_angstrom": 0.847, "dopants": {"Sn": {"effective_coordination_number": 4.53, "oxygen_bond_angstrom": 1.998, "share_of_its_oxygens_on_Si": 0.43, "share_of_its_oxygens_on_Hf": 0.35}, "Ti": {"effective_coordination_number": 4.56, "oxygen_bond_angstrom": 1.896, "share_of_its_oxygens_on_Si": 0.17, "share_of_its_oxygens_on_Hf": 0.48}}, "Si_O_Si_bridges": 41, "oxygens_on_one_Si": 14, "O_O_bonds": 0}, "structure_from_the_learned_potentials": {"cell_angstrom": [10.5, 10.5, 30.0], "elements": "O Si Si O O Si Si O O Si O O Si O O O O O Si O O O O O O O O O Si O O Si O O O Si Si O O O Si O O O Si O O Si O O Si Si Si O Si O O O O Si O O Si Si Si O Si Si O O O O O O Hf O Hf Hf O O O O Hf Hf O Hf O O O O O O Hf Hf O O Hf Hf O O Hf O O Hf Hf O O O O Hf Hf O O Hf O O Hf O O O O O Hf O O Hf O Hf O Hf O O O O Hf O O O Hf O O O O Hf O Ti Sn O Ti Sn O O O Sn O O O Ti Sn O O O O Ti O Ti O O O O O O O O Ti O Sn O O Sn", "tags": "011101000001011010001111010101010000000011110111101000111001010111011001112211222121221112221211221122122221111211211122121212111222221211221121111111111111111111111111111111111111", "positions_angstrom": [[0.079, 10.281, 7.57], [3.24, 7.146, 14.24], [5.164, 4.572, 10.304], [0.93, 3.458, 9.706], [1.404, 2.57, 7.366], [6.952, 3.681, 8.972], [5.028, 10.358, 6.934], [2.867, 2.865, 5.256], [10.083, 4.404, 7.59], [9.795, 4.608, 5.978], [2.537, 8.238, 8.338], [8.38, 3.746, 9.811], [1.362, 2.436, 5.744], [6.646, 1.591, 15.886], [5.567, 10.39, 11.015], [9.0, 10.304, 5.411], [8.939, 7.001, 10.355], [5.268, 10.115, 8.513], [1.043, 3.939, 8.166], [8.203, 4.44, 5.627], [8.572, 9.4, 9.394], [4.028, 8.357, 10.435], [1.529, 0.99, 10.787], [0.538, 9.236, 9.853], [4.459, 1.349, 6.63], [10.35, 2.592, 11.907], [0.972, 0.906, 5.354], [2.077, 9.154, 11.936], [0.024, 10.211, 5.932], [9.57, 8.782, 14.372], [4.045, 9.175, 6.401], [5.399, 1.08, 12.031], [6.815, 3.069, 7.41], [0.403, 8.743, 5.411], [2.076, 5.134, 7.771], [9.358, 0.05, 8.622], [3.682, 5.298, 7.993], [0.218, 3.483, 5.218], [10.279, 6.094, 5.528], [7.656, 1.917, 5.291], [2.77, 7.812, 11.311], [10.229, 10.285, 12.287], [4.921, 4.746, 11.873], [6.768, 1.957, 12.195], [0.621, 7.326, 6.151], [3.857, 5.204, 9.59], [3.028, 1.614, 14.829], [5.294, 9.245, 9.931], [6.502, 8.174, 10.052], [2.228, 7.192, 5.94], [8.977, 9.729, 13.18], [4.264, 2.882, 6.102], [7.805, 0.562, 6.156], [8.265, 0.832, 7.701], [0.946, 10.046, 11.238], [5.678, 3.049, 9.831], [6.416, 5.232, 9.382], [6.435, 10.212, 6.152], [4.238, 3.925, 7.359], [0.412, 3.678, 12.994], [4.31, 6.599, 7.239], [1.67, 7.052, 10.334], [3.308, 7.849, 6.949], [0.38, 2.109, 10.462], [1.116, 7.927, 9.039], [9.788, 1.25, 9.644], [7.058, 3.302, 5.839], [8.047, 8.349, 10.515], [3.144, 6.937, 12.614], [5.545, 3.432, 5.222], [0.199, 7.421, 7.736], [8.956, 10.4, 17.038], [9.648, 7.166, 21.082], [4.523, 8.988, 19.142], [4.182, 3.756, 23.257], [0.3, 3.759, 24.731], [5.664, 9.1, 20.776], [5.529, 5.692, 16.915], [5.597, 5.511, 22.774], [3.068, 5.506, 22.969], [2.742, 0.255, 24.779], [7.359, 4.56, 17.461], [6.845, 2.005, 24.357], [0.495, 5.477, 20.568], [8.319, 5.507, 22.969], [6.846, 9.005, 24.357], [1.932, 9.037, 18.924], [1.64, 3.773, 20.123], [10.104, 5.014, 12.524], [7.991, 7.255, 24.781], [5.551, 3.759, 24.729], [5.594, 2.009, 22.772], [2.835, 3.808, 18.194], [1.597, 9.004, 24.358], [9.682, 3.786, 21.07], [6.888, 5.577, 15.33], [1.596, 5.505, 24.359], [4.183, 7.257, 23.258], [6.792, 7.37, 17.908], [4.532, 5.6, 19.065], [1.596, 2.006, 24.357], [0.3, 0.259, 24.73], [3.24, 8.729, 14.564], [9.433, 3.756, 23.257], [9.432, 7.258, 23.257], [0.3, 7.261, 24.733], [0.346, 2.01, 22.773], [9.746, 5.532, 18.968], [1.643, 7.186, 20.606], [8.324, 7.032, 19.375], [5.66, 5.61, 20.695], [3.069, 9.005, 22.969], [4.86, 3.76, 21.134], [8.535, 3.694, 18.906], [7.992, 0.255, 24.78], [4.301, 4.188, 16.924], [8.383, 0.319, 19.232], [6.95, 0.101, 20.64], [2.741, 7.253, 24.782], [3.068, 2.008, 22.968], [2.003, 5.862, 18.276], [8.318, 9.007, 22.969], [3.177, 7.307, 19.194], [2.742, 3.755, 24.782], [4.332, 7.271, 21.095], [9.432, 0.257, 23.256], [4.057, 2.001, 19.145], [5.5, 1.907, 20.553], [9.702, 0.236, 21.085], [4.181, 0.257, 23.256], [5.55, 0.26, 24.73], [0.347, 5.511, 22.774], [8.318, 2.007, 22.967], [5.55, 7.26, 24.732], [0.493, 9.028, 20.516], [0.346, 9.01, 22.773], [9.328, 8.926, 19.265], [4.428, 0.25, 21.189], [6.847, 5.505, 24.358], [5.597, 9.009, 22.774], [0.477, 7.8, 16.919], [6.89, 7.491, 20.686], [7.992, 3.755, 24.781], [0.487, 2.084, 20.649], [8.044, 3.455, 14.294], [7.322, 0.02, 16.112], [10.403, 9.418, 16.044], [9.697, 1.91, 19.14], [6.983, 2.057, 14.019], [8.671, 5.225, 11.171], [2.022, 3.95, 12.876], [6.75, 10.154, 18.003], [2.016, 6.444, 15.065], [2.85, 0.398, 18.666], [4.046, 1.918, 11.803], [0.21, 3.077, 14.508], [9.802, 5.606, 15.893], [0.554, 2.462, 16.216], [3.546, 2.888, 13.426], [5.342, 0.565, 13.621], [8.086, 8.949, 12.056], [7.165, 2.296, 19.423], [4.272, 7.348, 17.199], [5.472, 8.77, 17.472], [4.597, 6.3, 14.654], [8.422, 4.476, 15.85], [1.49, 4.076, 16.658], [1.658, 0.468, 20.391], [7.364, 5.942, 12.416], [1.813, 1.984, 17.872], [5.898, 9.344, 15.699], [8.129, 0.34, 14.12], [9.392, 3.113, 16.924], [0.769, 0.631, 15.869], [0.99, 6.058, 16.5], [5.359, 3.404, 14.13], [5.958, 5.261, 13.547], [3.921, 10.236, 17.057], [7.432, 5.142, 19.964], [4.076, 10.43, 15.069]]}, "structure_after_r2SCAN": {"cell_angstrom": [10.5, 10.5, 30.0], "elements": "O Si Si O O Si Si O O Si O O Si O O O O O Si O O O O O O O O O Si O O Si O O O Si Si O O O Si O O O Si O O Si O O Si Si Si O Si O O O O Si O O Si Si Si O Si Si O O O O O O Hf O Hf Hf O O O O Hf Hf O Hf O O O O O O Hf Hf O O Hf Hf O O Hf O O Hf Hf O O O O Hf Hf O O Hf O O Hf O O O O O Hf O O Hf O Hf O Hf O O O O Hf O O O Hf O O O O Hf O Ti Sn O Ti Sn O O O Sn O O O Ti Sn O O O O Ti O Ti O O O O O O O O Ti O Sn O O Sn", "tags": "011101000001011010001111010101010000000011110111101000111001010111011001112211222121221112221211221122122221111211211122121212111222221211221121111111111111111111111111111111111111", "positions_angstrom": [[0.079, 10.281, 7.57], [3.416, 7.146, 14.153], [5.166, 4.548, 10.215], [0.918, 3.482, 9.701], [1.404, 2.57, 7.366], [6.978, 3.671, 8.936], [5.028, 10.358, 6.934], [2.867, 2.865, 5.256], [10.083, 4.404, 7.59], [9.795, 4.608, 5.978], [2.537, 8.238, 8.338], [8.414, 3.723, 9.724], [1.362, 2.436, 5.744], [6.942, 1.592, 15.621], [5.534, 10.151, 11.046], [9.0, 10.304, 5.411], [9.1, 6.943, 10.173], [5.268, 10.115, 8.513], [1.043, 3.939, 8.166], [8.203, 4.44, 5.627], [8.611, 9.358, 9.332], [4.154, 8.104, 10.279], [1.62, 1.009, 10.632], [0.578, 9.222, 9.813], [4.459, 1.349, 6.63], [10.397, 2.545, 11.831], [0.972, 0.906, 5.354], [2.33, 9.207, 11.74], [0.024, 10.211, 5.932], [9.762, 8.805, 14.3], [4.045, 9.175, 6.401], [5.437, 0.949, 11.922], [6.815, 3.069, 7.41], [0.403, 8.743, 5.411], [2.076, 5.134, 7.771], [9.358, 0.05, 8.622], [3.682, 5.298, 7.993], [0.218, 3.483, 5.218], [10.279, 6.094, 5.528], [7.656, 1.917, 5.291], [2.862, 7.748, 11.206], [10.444, 10.26, 12.214], [4.884, 4.69, 11.801], [6.832, 1.782, 11.96], [0.621, 7.326, 6.151], [3.83, 5.178, 9.587], [3.112, 1.897, 14.596], [5.364, 9.111, 9.846], [6.616, 8.09, 9.949], [2.228, 7.192, 5.94], [9.182, 9.66, 13.038], [4.264, 2.882, 6.102], [7.805, 0.562, 6.156], [8.265, 0.832, 7.701], [1.112, 10.049, 11.119], [5.715, 3.033, 9.805], [6.385, 5.208, 9.273], [6.435, 10.212, 6.152], [4.238, 3.925, 7.359], [0.56, 3.656, 12.824], [4.31, 6.599, 7.239], [1.675, 7.019, 10.312], [3.308, 7.849, 6.949], [0.42, 2.078, 10.387], [1.119, 7.901, 9.024], [9.783, 1.234, 9.645], [7.058, 3.302, 5.839], [8.16, 8.252, 10.415], [3.164, 6.916, 12.553], [5.545, 3.432, 5.222], [0.199, 7.421, 7.736], [9.388, 10.639, 16.617], [10.22, 7.142, 20.429], [4.88, 9.082, 18.693], [4.771, 3.783, 22.643], [0.889, 3.786, 24.118], [6.282, 9.161, 20.153], [5.874, 5.682, 16.528], [6.186, 5.538, 22.16], [3.657, 5.533, 22.355], [3.331, 0.282, 24.166], [7.729, 4.525, 17.033], [7.435, 2.032, 23.744], [1.104, 5.498, 19.951], [8.908, 5.533, 22.356], [7.436, 9.032, 23.744], [2.334, 8.996, 18.329], [2.309, 3.8, 19.782], [10.219, 4.998, 12.41], [8.58, 7.282, 24.167], [6.14, 3.786, 24.116], [6.184, 2.036, 22.158], [3.344, 3.722, 17.876], [2.186, 9.031, 23.745], [10.292, 3.809, 20.412], [7.216, 5.588, 14.929], [2.186, 5.532, 23.746], [4.772, 7.283, 22.645], [7.222, 7.288, 17.405], [5.024, 5.562, 18.576], [2.185, 2.032, 23.744], [0.89, 0.286, 24.117], [3.378, 8.742, 14.444], [10.023, 3.783, 22.644], [10.022, 7.285, 22.644], [0.889, 7.288, 24.12], [0.935, 2.037, 22.16], [10.343, 5.508, 18.261], [2.218, 7.245, 20.199], [8.903, 7.074, 18.705], [6.276, 5.672, 20.122], [3.658, 9.032, 22.356], [5.472, 3.809, 20.544], [9.082, 3.7, 18.445], [8.581, 0.282, 24.166], [4.622, 4.189, 16.466], [8.917, 0.391, 18.817], [7.509, 0.216, 20.273], [3.33, 7.28, 24.168], [3.657, 2.035, 22.354], [2.397, 5.798, 18.041], [8.907, 9.034, 22.356], [3.674, 7.319, 18.754], [3.332, 3.782, 24.169], [4.953, 7.302, 20.51], [10.021, 0.284, 22.642], [4.626, 2.032, 18.623], [6.085, 1.953, 20.014], [10.265, 0.278, 20.502], [4.771, 0.284, 22.643], [6.139, 0.287, 24.116], [0.937, 5.538, 22.161], [8.908, 2.034, 22.354], [6.139, 7.286, 24.119], [0.996, 9.007, 19.97], [0.936, 9.036, 22.16], [9.785, 9.0, 18.746], [4.972, 0.294, 20.562], [7.436, 5.532, 23.745], [6.186, 9.036, 22.161], [0.377, 7.623, 16.766], [7.495, 7.562, 20.058], [8.582, 3.782, 24.168], [1.176, 2.055, 19.961], [8.279, 3.38, 13.88], [7.688, 0.037, 15.762], [10.791, 9.367, 15.913], [10.24, 1.932, 18.6], [7.133, 2.029, 13.756], [8.844, 5.185, 11.019], [2.133, 4.0, 12.578], [7.212, 10.005, 17.731], [2.28, 6.455, 15.095], [3.481, 0.286, 18.422], [4.111, 1.819, 11.65], [0.507, 2.929, 14.29], [10.144, 5.444, 15.423], [0.902, 2.345, 15.96], [3.742, 3.062, 13.108], [5.394, 0.536, 13.533], [8.306, 8.815, 11.957], [7.708, 2.29, 18.872], [4.655, 7.368, 16.819], [5.941, 8.75, 16.993], [4.823, 6.323, 14.421], [8.697, 4.399, 15.426], [1.751, 3.908, 16.499], [2.242, 0.307, 20.069], [7.368, 5.914, 12.009], [2.242, 1.875, 17.884], [6.427, 9.239, 15.343], [8.302, 0.331, 13.829], [9.714, 3.056, 16.486], [1.486, 0.39, 15.706], [1.118, 5.929, 16.411], [5.589, 3.394, 13.878], [6.14, 5.254, 13.301], [4.462, 10.364, 16.673], [8.071, 5.215, 19.453], [3.922, 10.602, 14.806]]}, "run_times": ["melt and quench of 2 cells with the learned potential PET-MAD, 64 runs (180 atoms): 2,502 to 6,397 s each on 4 vCPUs (AMD EPYC, Intel Xeon).", "r²SCAN relaxation, 127 runs (180 atoms): 124 to 801 s each on 16 vCPUs (AMD EPYC, Intel Xeon).", "HSE06 single point, 4 runs (180 atoms): 538 to 1,555 s each on 16 vCPUs (AMD EPYC, Intel Xeon)."]}